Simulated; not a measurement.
{"material": "BiI₃ on In₂Se₃-down", "family": "stacked monolayers of unlike semiconductors", "design": {"first": "In2Se3-down", "second": "BiI3"}, "what": "The band offsets of one monolayer on another. The barrier for an electron is the second sheet's conduction edge less the first's, and for a hole the first's valence edge less the second's. Where a sheet's two faces are of different elements, the one named last faces the other sheet. A polar sheet's free structure may be given either way up. No sheet's stability was tested. Structures are Cartesian, in Å.", "method": "The programs are VASP 6.6.1 (our patched build r9) and our DFT code, both without spin polarisation. Each free sheet is relaxed in r²SCAN+rVV10 in VASP, within its structure type, after a rough relaxation in PBEsol. Its band edges against the vacuum are from HSE06 in VASP, plus a shift by spin–orbit coupling. Its r²SCAN edges, which are given for comparison, are also VASP's, without the coupling. For In₂Se₃-down, the spin–orbit shift is from r²SCAN in VASP. The rise in the vacuum level across In₂Se₃-down is from HSE06 in VASP, without the coupling. For BiI₃, the spin–orbit shift is the difference between HSE06's bands with and without the coupling, in our DFT code. A slightly strained common cell gives the spacing, the binding and the dipole that joining makes, which is added to the offsets. The stack is relaxed in r²SCAN+rVV10 in VASP, with no dipole correction, and then in our DFT code, with a dipole correction, to forces of 0.03 eV/Å. Its binding and dipole are from single points in r²SCAN+rVV10 in our DFT code, with a dipole correction and without spin–orbit coupling. The common cell stands for a twisted or incommensurate stack, on which the spacing and binding depend. The sheets' mixing of states and screening of each other are left out, as are excitons, and an alloy is one ordered cell. The check against measurements used only VASP, with spin–orbit shifts from r²SCAN, so the steps in our DFT code are untested against measurement.", "check_against_measurements": {"summary": "No barrier for electrons was scored against a measurement in this family. Five between dichalcogenides of Mo, W or Pt were missed by 0.07 eV on average (Baranowski 2017, Li 2021, Catanzaro 2023, Zhao 2024, Zhang 2025). The one that was found for another sheet, from MoS₂ into BN, is converted from two measurements for holes that disagree (Xing 2020, Huberich 2026), and the calculation is 1.3 eV under their mean. The barrier for holes failed its check, mostly through doubtful measurements that it missed by up to 2.8 eV, as from WSe₂ into SnS₂ (Zribi 2019). It was 0.4 to 0.5 eV too small into BN from three dichalcogenides (Ulstrup 2019, Sushko 2020, Magorrian 2022), and 0.4 too large from MoSe₂ into PbI₂ (Xiao 2020). From WS₂ into GaS it is 0.97 eV, against 0.58 for stoichiometric GaS and 0.92 for a sulphur-poor film (Lu 2021). The least change below is a guess from those misses. No binding energy was checked.", "properties": {"barrier for electrons": {"bar": "unchecked", "least_change_taken_as_resolved": "0.6 eV"}}, "failed": {"barrier for holes": "an error in a change of 1.12 eV, against a bar of 0.35 and 1.07 for predicting no change, mostly through three doubtful measurements among nine"}}, "caution": "Some of these results are doubtful; see the notes after them.", "first": {"name": "In2Se3-down", "formula": "In2Se3", "structure_type": "the polar α form, whose octahedral In is nearer the other sheet for up, and whose tetrahedral In for down", "edges_against_the_facing_vacuum_eV": {"r2SCAN": {"valence": -5.31, "conduction": -4.104}, "HSE06": {"valence": -5.556, "conduction": -3.999}, "HSE06_with_spin_orbit_shift": {"valence": -5.501, "conduction": -3.997}}, "edges_in_this_cell's_zone": ["Γ", "Γ"], "gap_eV": 1.504, "least_direct_gap_eV": 1.504, "vacuum_rise_from_far_to_facing_side_eV": -1.433, "before_relaxing": {"symbols": ["Se", "In", "Se", "In", "Se"], "cell": [[4.0348, 0.0, 0.0], [-2.0174, 3.494239, 0.0], [0.0, 0.0, 20.217328]], "positions": [[0.0, 0.0, 7.0], [0.0, 2.329493, 8.199109], [0.0, 2.329493, 10.819109], [2.0174, 1.164746, 12.018218], [0.0, 0.0, 13.217328]]}, "relaxed": {"symbols": ["Se", "In", "Se", "In", "Se"], "cell": [[4.032916, 0.0, 0.0], [-2.016458, 3.492607, 0.0], [0.0, 0.0, 20.744168]], "positions": [[0.0, 0.0, 7.0], [-0.0, 2.328405, 8.237844], [-0.0, 2.328405, 10.748834], [2.016458, 1.164202, 12.42927], [0.0, 0.0, 13.744168]]}}, "second": {"name": "BiI3", "formula": "BiI3", "structure_type": "a honeycomb of octahedra, like BiI₃", "edges_against_the_facing_vacuum_eV": {"r2SCAN": {"valence": -6.757, "conduction": -3.831}, "HSE06": {"valence": -7.041, "conduction": -3.775}, "HSE06_with_spin_orbit_shift": {"valence": -6.775, "conduction": -4.74}}, "edges_in_this_cell's_zone": ["0.28 Å⁻¹ from Γ", "Γ"], "gap_eV": 2.035, "least_direct_gap_eV": 2.181, "vacuum_rise_from_far_to_facing_side_eV": -0.0, "before_relaxing": {"symbols": ["I", "I", "I", "Bi", "I", "I", "Bi", "I"], "cell": [[7.455266, 0.0, 0.0], [-3.727633, 6.45645, 0.0], [0.0, 0.0, 17.396724]], "positions": [[1.242544, 2.15215, 7.0], [2.485089, 0.0, 10.396724], [4.970178, -0.0, 7.0], [0.0, 4.3043, 8.698362], [2.485089, 4.3043, 10.396724], [-2.485089, 4.3043, 7.0], [3.727633, 2.15215, 8.698362], [-1.242544, 2.15215, 10.396724]]}, "relaxed": {"symbols": ["I", "I", "I", "Bi", "I", "I", "Bi", "I"], "cell": [[7.569155, 0.0, 0.0], [-3.784578, 6.555081, 0.0], [0.0, 0.0, 17.616638]], "positions": [[1.27976, 2.216609, 7.0], [2.559519, 0.0, 10.616638], [5.009636, 0.0, 7.0], [0.0, 4.370054, 8.808319], [2.504818, 4.338472, 10.616638], [-2.504818, 4.338472, 7.0], [3.784578, 2.185027, 8.808319], [-1.27976, 2.216609, 10.616638]]}}, "alignment": "type II, with electrons in BiI₃ and holes in In₂Se₃-down, 0.74 eV apart", "barriers_from_first_into_second_eV": {"electron": -0.768, "hole": 1.298}, "stack": {"principal_strains": [[0.0207, 0.0207], [-0.0195, -0.0195]], "spacing_A": 3.573, "rigid_binding_meV_per_A2": 10.57, "rise_of_second_sheet_by_the_dipole_eV": -0.025, "before_relaxing": {"symbols": ["Se", "In", "Se", "In", "Se", "Se", "In", "Se", "In", "Se", "Se", "In", "Se", "In", "Se", "Se", "In", "Se", "In", "Se", "Se", "In", "Se", "In", "Se", "Se", "In", "Se", "In", "Se", "Se", "In", "Se", "In", "Se", "Se", "In", "Se", "In", "Se", "Se", "In", "Se", "In", "Se", "Se", "In", "Se", "In", "Se", "Se", "In", "Se", "In", "Se", "Se", "In", "Se", "In", "Se", "Se", "In", "Se", "In", "Se", "I", "I", "I", "Bi", "I", "I", "Bi", "I", "I", "I", "I", "Bi", "I", "I", "Bi", "I", "I", "I", "I", "Bi", "I", "I", "Bi", "I", "I", "I", "I", "Bi", "I", "I", "Bi", "I"], "cell": [[14.842604, 0.0, 0.0], [-7.421301, 12.854071, 0.0], [0.0, 0.0, 27.834806]], "positions": [[-3.425215, 11.865297, 13.744168], [-1.712607, 10.217338, 12.506324], [-1.712607, 10.217338, 9.995334], [-3.996085, 9.558156, 8.314898], [-3.425215, 11.865297, 7.0], [0.57087, 10.876522, 13.744168], [2.283479, 9.228564, 12.506324], [2.283479, 9.228564, 9.995334], [0.0, 8.569381, 8.314898], [0.57087, 10.876522, 7.0], [4.566956, 9.887747, 13.744168], [6.279564, 8.239789, 12.506324], [6.279564, 8.239789, 9.995334], [3.996086, 7.580606, 8.314898], [4.566956, 9.887747, 7.0], [8.563041, 8.898972, 13.744168], [10.27565, 7.251014, 12.506324], [10.27565, 7.251014, 9.995334], [7.992172, 6.591832, 8.314898], [8.563041, 8.898972, 7.0], [-2.283477, 7.910198, 13.744168], [-0.570869, 6.26224, 12.506324], [-0.570869, 6.26224, 9.995334], [-2.854347, 5.603057, 8.314898], [-2.283477, 7.910198, 7.0], [1.712609, 6.921423, 13.744168], [3.425217, 5.273465, 12.506324], [3.425217, 5.273465, 9.995334], [1.141739, 4.614282, 8.314898], [1.712609, 6.921423, 7.0], [5.708694, 5.932648, 13.744168], [7.421303, 4.28469, 12.506324], [7.421303, 4.28469, 9.995334], [5.137824, 3.625508, 8.314898], [5.708694, 5.932648, 7.0], [9.70478, 4.943874, 13.744168], [11.417388, 3.295915, 12.506324], [11.417388, 3.295915, 9.995334], [9.13391, 2.636733, 8.314898], [9.70478, 4.943874, 7.0], [-1.141738, 3.955099, 13.744168], [0.57087, 2.307141, 12.506324], [0.57087, 2.307141, 9.995334], [13.129996, 1.647958, 8.314898], [-1.141738, 3.955099, 7.0], [2.854347, 2.966324, 13.744168], [4.566955, 1.318366, 12.506324], [4.566955, 1.318366, 9.995334], [2.283477, 0.659183, 8.314898], [2.854347, 2.966324, 7.0], [6.850433, 1.977549, 13.744168], [8.563041, 0.329591, 12.506324], [8.563041, 0.329591, 9.995334], [-1.141738, 12.52448, 8.314898], [6.850433, 1.977549, 7.0], [10.846518, 0.988775, 13.744168], [5.137826, 12.194888, 12.506324], [5.137826, 12.194888, 9.995334], [2.854348, 11.535705, 8.314898], [10.846518, 0.988775, 7.0], [0.0, 0.0, 13.744168], [-5.708693, 11.206113, 12.506324], [-5.708693, 11.206113, 9.995334], [6.850433, 10.546931, 8.314898], [0.0, 0.0, 7.0], [-2.145889, 4.423725, 20.834806], [10.187192, 4.423726, 17.218168], [8.986063, 2.34331, 20.834806], [0.31, 4.45469, 19.026487], [-0.944761, 2.34331, 17.218168], [1.511129, 6.597036, 20.834806], [11.441953, 2.312345, 19.026487], [-0.891128, 6.597036, 17.218168], [5.275412, 4.423725, 20.834806], [2.76589, 4.423726, 17.218168], [1.564761, 2.34331, 20.834806], [7.731302, 4.45469, 19.026487], [6.47654, 2.34331, 17.218168], [8.932431, 6.597036, 20.834806], [4.020651, 2.312345, 19.026487], [6.530174, 6.597036, 17.218168], [-5.85654, 10.850761, 20.834806], [6.476542, 10.850761, 17.218168], [5.275413, 8.770346, 20.834806], [-3.40065, 10.881726, 19.026487], [-4.655412, 8.770345, 17.218168], [5.221779, 0.17, 20.834806], [7.731302, 8.73938, 19.026487], [2.819523, 0.17, 17.218168], [1.564762, 10.850761, 20.834806], [-0.94476, 10.850761, 17.218168], [-2.145889, 8.770346, 20.834806], [4.020652, 10.881726, 19.026487], [2.76589, 8.770345, 17.218168], [12.643081, 0.17, 20.834806], [0.31, 8.73938, 19.026487], [10.240825, 0.17, 17.218168]]}, "relaxed": {"symbols": ["Se", "In", "Se", "In", "Se", "Se", "In", "Se", "In", "Se", "Se", "In", "Se", "In", "Se", "Se", "In", "Se", "In", "Se", "Se", "In", "Se", "In", "Se", "Se", "In", "Se", "In", "Se", "Se", "In", "Se", "In", "Se", "Se", "In", "Se", "In", "Se", "Se", "In", "Se", "In", "Se", "Se", "In", "Se", "In", "Se", "Se", "In", "Se", "In", "Se", "Se", "In", "Se", "In", "Se", "Se", "In", "Se", "In", "Se", "I", "I", "I", "Bi", "I", "I", "Bi", "I", "I", "I", "I", "Bi", "I", "I", "Bi", "I", "I", "I", "I", "Bi", "I", "I", "Bi", "I", "I", "I", "I", "Bi", "I", "I", "Bi", "I"], "cell": [[14.842604, 0.0, 0.0], [-7.421301, 12.854071, 0.0], [0.0, 0.0, 28.007174]], "positions": [[-3.432816, 11.747553, 13.710978], [-1.71816, 10.118475, 12.504208], [-1.726686, 10.113616, 9.991719], [-4.015585, 9.445234, 8.342826], [-3.453459, 11.750255, 7.064274], [0.584042, 10.776346, 13.670504], [2.286843, 9.110123, 12.499136], [2.268365, 9.127568, 9.987131], [-0.01972, 8.45977, 8.339315], [0.548431, 10.75843, 7.045611], [4.560126, 9.784103, 13.698186], [6.250487, 8.122296, 12.498062], [6.256001, 8.132063, 9.986913], [3.970169, 7.488057, 8.3321], [4.551541, 9.791783, 7.057422], [8.521094, 8.788465, 13.701194], [10.244391, 7.169863, 12.486181], [10.252906, 7.14718, 9.975796], [7.966463, 6.492491, 8.308073], [8.538731, 8.80884, 7.062889], [-2.318711, 7.819904, 13.695903], [-0.590248, 6.181191, 12.506429], [-0.588867, 6.165335, 9.993614], [-2.866026, 5.497291, 8.314917], [-2.301275, 7.808066, 7.05741], [1.696826, 6.816097, 13.711032], [3.382083, 5.151852, 12.499361], [3.406292, 5.16886, 9.987803], [1.134623, 4.517691, 8.342241], [1.693395, 6.820202, 7.058917], [5.674229, 5.800625, 13.670306], [7.386086, 4.169213, 12.457869], [7.400756, 4.177984, 9.947723], [5.119946, 3.526794, 8.310556], [5.67708, 5.840587, 7.046127], [9.665624, 4.84815, 13.636028], [11.406966, 3.218795, 12.462068], [11.397293, 3.199225, 9.952112], [9.116371, 2.534705, 8.276834], [9.688121, 4.853083, 7.032872], [-1.171011, 3.877321, 13.686831], [0.546266, 2.214564, 12.512143], [0.554089, 2.208675, 10.000282], [13.120749, 1.552452, 8.323458], [-1.140619, 3.857132, 7.054237], [2.840199, 2.841445, 13.699316], [4.538581, 1.190396, 12.491492], [4.553484, 1.210685, 9.980169], [2.273464, 0.557427, 8.347829], [2.833662, 2.860072, 7.060181], [6.849453, 1.846089, 13.631063], [8.574128, 0.212404, 12.451372], [8.550313, 0.227359, 9.942915], [-1.161634, 12.411132, 8.310362], [6.822193, 1.867319, 7.032599], [10.844388, 0.908255, 13.641436], [5.141287, 12.089227, 12.499078], [5.121182, 12.096263, 9.987457], [2.829863, 11.436134, 8.310411], [10.84466, 0.884878, 7.035024], [-0.012863, -0.090186, 13.717422], [-5.72673, 11.100949, 12.526149], [-5.727448, 11.101456, 10.013324], [6.828082, 10.451443, 8.345282], [-0.006159, -0.101001, 7.070102], [-2.095126, 4.638569, 20.973655], [10.301835, 4.642397, 17.373307], [9.00006, 2.545385, 21.017279], [0.334774, 4.642855, 19.072683], [-0.899191, 2.407585, 17.339358], [1.557528, 6.821469, 20.865884], [11.480204, 2.476709, 19.192368], [-0.900398, 6.748747, 17.190937], [5.288844, 4.695165, 20.947843], [2.820132, 4.714203, 17.257112], [1.593605, 2.545207, 20.944068], [7.793471, 4.686727, 19.160253], [6.542142, 2.589543, 17.291854], [9.035572, 6.858776, 20.949876], [4.0572, 2.563362, 19.094557], [6.619445, 6.805293, 17.240622], [-5.842487, 11.141853, 20.893277], [6.513606, 11.06481, 17.212385], [5.306523, 8.89121, 20.881536], [-3.372317, 11.132804, 19.049591], [-4.579267, 8.988066, 17.211021], [5.313119, 0.403741, 20.890985], [7.794389, 8.965623, 19.070475], [2.82568, 0.447903, 17.219296], [1.559231, 11.028793, 20.887884], [-0.93362, 11.095943, 17.183469], [-2.147054, 8.96084, 20.854408], [4.046923, 11.046312, 19.078867], [2.790386, 8.961733, 17.172473], [12.687743, 0.282776, 20.98882], [0.316322, 8.933874, 19.007321], [10.157356, 0.369558, 17.369784]]}}, "notes_on_the_results": {"known_limit": "In In₂Se₃'s name, up and down say only which of its faces meets the other sheet: the one nearer its octahedral In for up, and the one nearer its tetrahedral In for down. So one word means opposite directions of polarisation in the first sheet and in the second, and a stack of one of each has both sheets polarised the same way."}, "run_times": ["HSE06 bands of a free sheet in our DFT code, on 6×6 k-points (8 atoms): 24 s on 16 vCPUs (AMD EPYC).", "HSE06 bands of a free sheet with spin–orbit coupling in our DFT code, on 6×6 k-points (8 atoms): 1,705 s on 16 vCPUs (AMD EPYC).", "relaxation in r²SCAN+rVV10, in our DFT code (97 atoms): 374 s on 16 vCPUs (Intel Xeon).", "single point in r²SCAN+rVV10, in our DFT code, 3 runs (32 to 97 atoms): 24 to 64 s each on 16 vCPUs (AMD EPYC)."]}